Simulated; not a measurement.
{"formula": "InTaO4", "space_group": "Pnc2", "property": "electric field gradients and quadrupole couplings", "method": {"name": "r²SCAN", "program": "dft", "known_error": "In our tests on 74 crystals, 83 quadrupole couplings of various elements lay typically 10% from the measured ones, and within 25% four times in five, though small ones can be far off."}, "notes": ["The gradients are for atoms at rest. Vzz is the tensor's principal value of largest size. A coupling is the size of eQVzz/h, for the isotope's tabulated quadrupole moment Q (Stone, IAEA, INDC(NDS)-0833, 2021). A site's number counts its element's sites in the structure's order.", "Spin–orbit coupling is left out, which can move the gradients at and beside In and Ta. In our tests it moved some heavy elements' by next to nothing, and Bi's in Bi₂Se₃ by over half.", "The remaining notes are on the crystal's structure and ground state.", "In a wide-gap oxide of Ti, V, Nb, Ta, Mo or W, the gap in r²SCAN is typically 0 to 15% below the measured edge of absorption, by our tests."], "caution": "Some of these results are doubtful; see the notes after them.", "structure": {"cell": {"a": 5.237, "b": 4.804, "c": 5.774}, "sites": [["In", "2a", 0, 0, 0], ["Ta", "2b", 0.5, 0, 0.3624], ["O", "4c", 0.1922, 0.2095, 0.2879], ["O", "4c", 0.3483, 0.7409, 0.5689]], "relaxed_in": "r²SCAN", "starting_structure": "a calculated one from the Alexandria database"}, "values": {"sites": {"In": {"Vzz_1e21_V_per_m2": -7.05, "asymmetry": 0.76, "Vzz_axis": "at 37° to its shortest bond (to O)", "isotope": "115In", "quadrupole_coupling_size_MHz": 132, "highest_NQR_line_MHz": 20.9}, "Ta": {"Vzz_1e21_V_per_m2": -24.8, "asymmetry": 0.72, "isotope": "181Ta", "quadrupole_coupling_size_MHz": 1904, "highest_NQR_line_MHz": 386}, "O1": {"Vzz_1e21_V_per_m2": -5.32, "asymmetry": 0.94, "isotope": "17O", "quadrupole_coupling_size_MHz": 3.3, "highest_NQR_line_MHz": 0.881}, "O2": {"Vzz_1e21_V_per_m2": -3.05, "asymmetry": 0.3, "isotope": "17O", "quadrupole_coupling_size_MHz": 1.89, "highest_NQR_line_MHz": 0.557}}}, "ground_state": {"method": "r²SCAN", "program": "dft", "energy_above_hull_meV_per_atom": 30, "magnetic_order": "none"}, "notes_on_the_results": {"notes": ["By Löwdin's projections, In's p orbital along the axis of Vzz holds 0.41 electrons, and the two across it 0.38 each on average. These counts move charge from anions to cations, so they compare only between sites with like neighbours, and to about 0.03 electron. In our tests an imbalance of under 0.2 electron followed the gradient poorly.", "Where the asymmetry is near 1, Vzz's sign and axis say little.", "The remaining notes are on the crystal's structure and ground state.", "The crystal lies 30 meV per atom above another structure of this formula, a measured one (COD 4329321) in space group P2/c."]}, "run_times": {"this_property": ["r²SCAN single point with electric field gradients (12 atoms, 256 k-points): 12 s on 4 vCPUs (AMD EPYC).", "r²SCAN single point (12 atoms, 256 k-points): 16 s on 4 vCPUs (AMD EPYC).", "Together these used 1.9 vCPU-minutes."]}}